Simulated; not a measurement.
{"formula": "Sr6PN2", "space_group": "R-3", "property": "relaxed structure and formation energy", "method": {"name": "r²SCAN+rVV10", "program": "dft"}, "notes": ["A learned potential took the relaxation's first steps, and DFT finished it. No distortion of lower symmetry was looked for, except any that an order of spins or orbitals brings, so the crystal may be unstable against one.", "The formation energy is relative to fcc Sr (ferromagnetic in r²SCAN+rVV10, unlike the real metal; the moments lower that metal by about 8 meV per Sr atom), black P (measured enthalpies usually start from red P or else from white P, which lies higher) and N₂ molecules.", "Its gap is called direct or indirect in the zone of the magnetic cell, which is twice as large as the crystal's primitive cell and folds its bands.", "r²SCAN+rVV10 can choose the wrong magnetic order, or give one to a crystal that really has none."], "values": {"formation_energy_eV_per_atom": -0.735, "cohesive_energy_eV_per_atom": 3.49, "band_gap_eV": 0.34, "gap_is_direct": false, "least_direct_gap_eV": 0.57, "density_g_per_cm3": 3.32, "volume_Å3_per_atom": 32.47, "magnetic_order": "antiferromagnetic", "kind_of_order_is_decided_in_this_method": true, "net_moment_μB_per_formula_unit": 0.0, "dimensions_of_bonding": 3, "is_polar": false, "nearest_neighbours_Å": {"Sr–N": 2.58, "Sr–P": 2.99}, "neighbours": {"Sr": "2 N at 2.58 and 2.70 Å (98° apart) and 1 P at 2.99 Å [SrN₂P, with angles of 83, 98 and 139°]", "P": "6 Sr at 2.99 Å [PSr₆ octahedron, angles 76 to 104°]", "N": "6 Sr (3 at 2.58 and 3 at 2.70 Å) [NSr₆ octahedron, angles 82 to 97°]"}, "shortest_distances_of_other_pairs_Å": {"Sr–Sr": 3.48}, "energy_above_hull_meV_per_atom": null}, "structure": {"cell": {"a": 6.865, "c": 21.478}, "sites": [["Sr", "18f", 0.0103, 0.3726, 0.5689], ["P", "3a", 0, 0, 0], ["N", "6c", 0, 0, 0.1756]], "relaxed_in": "r²SCAN+rVV10", "before_relaxation": {"source": "a calculated one from the Alexandria database", "space_group": "R-3", "cell": {"a": 6.912, "c": 21.724}, "sites": [["Sr", "18f", 0.0113, 0.3734, 0.5684], ["P", "3a", 0, 0, 0], ["N", "6c", 0, 0, 0.175]]}}, "notes_on_the_results": {"notes": ["The energy above the hull has no value, since the competing phases weren't searched for spins that no one atom holds, which could lower them too. Nor were the elements, so the formation energy may be too low. The crystal's state without spin lies at least 122 meV per atom above the hull, by our list of measured and predicted phases in the same method, and perhaps much more.", "Through its 1 P and 2 N, Sr shares edges with 3 Sr, and corners with 9 Sr (Sr–N/P–Sr 95 to 180°).", "The spin density's absolute value adds up to 1.34 μB per formula unit, and the moments within atomic spheres, without their signs, to 0.01. Before it's relaxed, this state lies 14.1 meV per atom below the one without spin. DFT often gives a crystal a spread spin that the real one lacks, so that spin, and any gap that it opens, may not be real.", "The lowest ferrimagnetic state lies 8.4 meV per atom above this one, with the full k-points and before either is relaxed."], "on_the_method": {"known_error": "On compounds with a large volume per atom in our tests, it missed measured formation enthalpies by 0.06 eV per atom and volumes by 1.7% on average. Its competing phases and elements may have used any of our builds. Put on one zero, their energies agreed within 0.13 meV per atom in nine of ten, but about one magnetic run in fifty ended in another state."}}, "run_times": {"relaxation_and_ground_state": ["The learned potential PET-MAD, first guess at the structure, which DFT may not use (9 atoms): 17 s on 4 vCPUs (AMD EPYC).", "r²SCAN+rVV10 single point, 2 runs (9 atoms): 10 s (100 k-points, light settings) and 17 s (50 k-points, spin-polarised) on 4 vCPUs (Intel Xeon).", "r²SCAN+rVV10 single point, 2 runs (9 atoms): 7 s (100 k-points, spin-polarised, light settings) and 15 s (7×7×7 k-mesh) on 16 vCPUs (Intel Xeon).", "r²SCAN+rVV10 relaxation (9 atoms, 196 k-points, 5 steps): 15 s on 16 vCPUs (Intel Xeon).", "r²SCAN+rVV10 single point, 17 runs: from 15 s (9 atoms, 4×4×4 k-mesh, light settings) to 4.7 min (9 atoms, 7×7×7 k-mesh, spin-polarised) on 4 vCPUs (Intel Xeon), summing to 22 min.", "r²SCAN+rVV10 single point (18 atoms, 200 k-points, spin-polarised): 1.9 min on 16 vCPUs (Intel Xeon).", "r²SCAN+rVV10 relaxation (18 atoms, 98 k-points, spin-polarised, 5 steps): 52 s on 16 vCPUs (Intel Xeon).", "r²SCAN+rVV10 single point with band energies, 2 runs (18 atoms, 200 k-points, spin-polarised): 68 s (bands at 51 k-points) and 86 s (bands at 63 k-points) on 16 vCPUs (Intel Xeon).", "Together these used 3.1 vCPU-hours."]}}